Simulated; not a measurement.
{"material": "Pnma LaYO₃(100) on Fm-3m Al(100)", "what": "A dielectric film's permittivity, and the inverse capacitance of its ideal interface, calculated in r²SCAN+rVV10", "check_against_measurements": "The interface capacitance from this method failed its check against measurements, so it is only an ideal, abrupt interface's and shouldn't be taken for a real device's. On six measured capacitors it did worse than guessing, being about 60 m²/F too low for two of amorphous Al₂O₃, for which sapphire stood in, and from 7 too low to 9 too high for the others. The permittivities were far better than guessing, but also missed the bars that were set beforehand: the static one through a few crystals with soft modes, and the electronic one narrowly.", "cell": {"method": "Both lattices are from r²SCAN+rVV10 in VASP, and the electrode is strained to fit the film. This is the pair's smallest fit, whose faces needn't be those that would grow. The learned potential PET-MAD, with D3's dispersion, relaxed 32 placings and chose the endings and how the two lie. r²SCAN+rVV10 in our DFT code then relaxed the stack to 0.01 eV/Å, within any symmetry that it nearly had, and with the electrode's last 3 Å held where that potential left it. The DFT runs have no spin. It wasn't searched for unstable modes, and nothing tests whether the two would react.", "film": {"bulk_lattice_lengths_A": [6.075, 8.487, 5.868], "atoms": 80, "thickness_between_outer_atoms_A": 23.0, "plane_at_the_interface_before_relaxing": "2 O"}, "electrode": {"bulk_lattice_lengths_A": [3.978, 3.978, 3.978], "atoms": 30, "thickness_between_outer_atoms_A": 8.5, "plane_at_the_interface_before_relaxing": "6 Al", "strain_in_the_plane": "+4.3% and +0.6%"}, "shortest_distance_across": "1.80 Å, from the electrode's Al to the film's O"}, "with_frozen_ions": {"method": "r²SCAN+rVV10, with electrons and then holes drawn in by a charged sheet over the film. The ions are frozen.", "program": "our DFT code", "no_value": "The gate changed the filling of the film's own levels by more than our limit, which is 2% of the added carriers, with both electrons and holes. That says nothing of a real stack's leakage, since this functional's gaps are too narrow and the levels may belong to the film's cut faces."}, "bulk_crystal": {"method": "The dielectric response of the film's bulk crystal in r²SCAN+rVV10, along the film's normal, at 0 K and in a fixed cell", "program": "our DFT code", "known_error": "Against measurements, the electronic value was 5% too high on average (41 crystals). The static one was a median of 5% off (43), but up to 60% too high where a mode is soft, and over three times too high in rutile.", "warnings": ["Some of these results are doubtful; see the notes after them."], "pressure_at_this_lattice_GPa": 0.1, "static_permittivity": 27.6, "electronic_permittivity": 4.32, "notes_on_the_results": {"warnings": ["The static dielectric tensor may be off by 0.3% because a polar mode is soft. Rerun with .accuracy('high') and without any SCF tolerance, then compare the two tensors."]}}, "structure": {"about": "As relaxed above. The first 80 atoms are the film's.", "cell_in_the_plane_A": [[5.868, 0.0], [0.0, 8.487]], "symbols": "O O O La Y Y La O O O O O O La Y Y La O O O O O O La Y Y La O O O O O O La Y Y La O O O O O O La Y Y La O O O O O O La Y Y La O O O O O O La Y Y La O O O O O O La Y Y La O O O Al Al Al Al Al Al Al Al Al Al Al Al Al Al Al Al Al Al Al Al Al Al Al Al Al Al Al Al Al Al", "positions_A": "5.04 4.30 38.96; 5.04 0.36 38.96; 2.21 2.33 38.54; 5.74 6.57 38.30; 3.02 0.31 38.13; 3.02 4.35 38.13; -0.02 2.33 38.02; 3.47 6.57 37.96; 1.20 5.07 36.95; 1.20 8.08 36.95; 3.93 3.92 36.25; 3.93 0.74 36.25; 0.70 2.33 35.56; 2.72 6.57 35.49; -0.05 0.22 35.17; -0.05 4.43 35.17; 2.95 2.33 34.81; 5.07 6.57 34.95; 1.70 5.05 33.93; 1.70 8.10 33.93; 4.68 3.87 33.29; 4.68 0.79 33.29; 2.11 2.33 32.47; 0.05 6.57 32.46; 2.88 0.19 32.11; 2.88 4.46 32.11; 5.71 2.33 31.81; 3.65 6.57 31.77; 1.07 5.05 30.93; 1.07 8.09 30.93; 4.00 3.86 30.25; 4.00 0.79 30.25; 0.70 2.33 29.44; 2.77 6.57 29.38; -0.06 0.20 29.08; -0.06 4.46 29.08; 2.96 2.33 28.77; 5.04 6.57 28.70; 1.75 5.04 27.90; 1.75 8.11 27.90; 4.69 3.87 27.21; 4.69 0.79 27.21; 2.11 2.33 26.40; 0.03 6.57 26.34; 2.87 0.21 26.04; 2.87 4.45 26.04; 5.72 2.33 25.74; 3.63 6.57 25.67; 1.07 5.04 24.85; 1.07 8.11 24.85; 3.99 3.87 24.18; 4.00 0.80 24.18; 0.70 2.33 23.35; 2.78 6.57 23.30; -0.07 0.21 23.00; -0.06 4.45 23.01; 2.97 2.34 22.69; 5.04 6.57 22.65; 1.73 5.04 21.80; 1.72 8.09 21.80; 4.66 3.87 21.16; 4.65 0.80 21.16; 2.12 2.33 20.29; 0.04 6.56 20.28; 2.87 8.70 19.97; 2.87 4.44 19.95; 5.69 2.34 19.65; 3.64 6.57 19.62; 1.05 5.03 18.76; 1.07 8.07 18.75; 4.07 3.88 18.12; 4.07 0.74 18.11; 0.65 2.32 17.36; 2.81 6.63 17.31; -0.02 8.69 16.88; -0.01 4.43 16.87; 2.89 2.31 16.70; 5.08 6.54 16.41; 1.92 4.99 15.95; 1.99 8.43 15.99; 4.78 5.75 6.00; 0.38 4.33 8.00; 4.82 5.76 10.05; 0.36 4.36 12.05; 4.84 6.36 14.52; 4.78 2.92 6.00; 0.38 1.51 8.00; 4.79 2.92 9.94; 0.36 1.48 11.82; 4.64 3.42 14.04; 4.78 0.09 6.00; 0.38 7.16 8.00; 4.77 0.05 9.97; 0.49 7.14 12.32; 4.85 0.57 13.93; 1.84 5.75 6.00; 3.31 4.33 8.00; 1.82 5.77 10.06; 3.31 4.31 11.89; 2.22 5.35 14.20; 1.84 2.92 6.00; 3.31 1.51 8.00; 1.83 2.96 9.95; 3.33 1.51 11.88; 1.72 2.71 13.71; 1.84 0.09 6.00; 3.31 7.16 8.00; 1.86 0.06 10.03; 3.39 7.17 12.17; 2.03 0.04 14.19"}, "run_times": ["structure search with the learned potential PET-MAD and D3 (110 atoms): 186 s on 16 vCPUs (Intel Xeon).", "r²SCAN+rVV10 relaxation of the stack in our DFT code (110 atoms): 635 s on 16 vCPUs (AMD EPYC).", "r²SCAN+rVV10 gating of the stack in our DFT code, with no result: 730 s on 16 vCPUs (AMD EPYC).", "r²SCAN+rVV10 gating of the stack with frozen ions in our DFT code (110 atoms): 611 s on 16 vCPUs (AMD EPYC).", "r²SCAN+rVV10 dielectric response of the bulk crystal in our DFT code (20 atoms): 136 s on 16 vCPUs (AMD EPYC)."]}